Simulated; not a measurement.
{"series": "A free film of polar orthorhombic (Pca2₁) Hf0.5Zr0.5O2 with (111) faces, at its crystal's own lattice, with 1 × (F⁻ added on the polarisation's positive face and O replaced by F on its negative one) in the cell", "what_changes": "the thickness", "about": "These values are gathered from the members' own records, and the series may have further members that aren't given here. A pair of members is compared in the methods that have both. The methods disagree on it if two put it in opposite orders, each by more than any stated margin, and it's otherwise too close to tell if one is within that margin. Signs are counted likewise. A percentage is null where the mean size is within the margin. Agreement between methods doesn't show that they're right.", "quantities": [{"quantity": "the mean surface energy of its two faces, against free HF and H2O at 0 K, in J/m²", "methods_and_checks": ["Single points, in VASP unless another code is named, on r²SCAN+rVV10 structures that the learned potential PET-MAD searched, at 0 K with static nuclei. One-shot HSE06 is HSE06's energy and levels on r²SCAN+rVV10's orbitals, without self-consistency. It hasn't been checked against measurements. A search with twice the effort, from another seed, found a lower form, by over 0.02 J/m², in 3 of 34 films with an ending or moved ions that keep their phase. The largest gain was 0.09 J/m², or 8% of their mean surface energy. The records give the forms so found, but a film with no such start may have missed as much."], "members": [{"member": "2 layers", "note": "Its polar shift is only rough, and can be off by up to 40% of the crystal's. It's taken from its middle cations' bonded anions alone, as the film is too thin or too rearranged for their whole cages.", "r²SCAN+rVV10": 1.023, "r²SCAN": 0.805, "PBEsol": 0.785, "LDA": 0.975, "one-shot HSE06": 0.729, "HSE06": 0.726}, {"member": "3 layers", "r²SCAN+rVV10": 1.057, "r²SCAN": 0.833, "PBEsol": 0.814, "LDA": 1.002, "one-shot HSE06": 0.764, "HSE06": 0.762}, {"member": "4 layers", "r²SCAN+rVV10": 1.054, "r²SCAN": 0.828, "PBEsol": 0.81, "LDA": 0.997, "one-shot HSE06": 0.761, "HSE06": 0.759}, {"member": "5 layers", "r²SCAN+rVV10": 1.056, "r²SCAN": 0.829, "PBEsol": 0.81, "LDA": 0.997, "one-shot HSE06": 0.762}, {"member": "8 layers", "note": "A triplet of the film was tried, and didn't converge.", "r²SCAN+rVV10": 1.058, "r²SCAN": 0.831, "PBEsol": 0.811, "LDA": 0.997, "one-shot HSE06": 0.766}, {"member": "10 layers", "r²SCAN+rVV10": 1.06, "r²SCAN": 0.833, "PBEsol": 0.812, "LDA": 1.0, "one-shot HSE06": 0.77}], "agreement": {"margin": 0.02, "all methods": {"on_each_member's_sign": {"agree": 6, "disagree": 0}, "on_each_pair's_order": {"agree": 5, "disagree": 0, "too_close_to_tell": 10}}, "r²SCAN against r²SCAN+rVV10": {"on_each_member's_sign": {"agree": 6, "disagree": 0}, "on_each_pair's_order": {"agree": 5, "disagree": 0, "too_close_to_tell": 10}, "mean_difference": -0.225, "mean_absolute_difference_as_percent_of_the_mean_size": 21.4, "mean_absolute_difference_in_changes_between_members_as_percent_of_their_mean_size": null}, "PBEsol against r²SCAN+rVV10": {"on_each_member's_sign": {"agree": 6, "disagree": 0}, "on_each_pair's_order": {"agree": 5, "disagree": 0, "too_close_to_tell": 10}, "mean_difference": -0.244, "mean_absolute_difference_as_percent_of_the_mean_size": 23.2, "mean_absolute_difference_in_changes_between_members_as_percent_of_their_mean_size": null}, "LDA against r²SCAN+rVV10": {"on_each_member's_sign": {"agree": 6, "disagree": 0}, "on_each_pair's_order": {"agree": 5, "disagree": 0, "too_close_to_tell": 10}, "mean_difference": -0.0567, "mean_absolute_difference_as_percent_of_the_mean_size": 5.4, "mean_absolute_difference_in_changes_between_members_as_percent_of_their_mean_size": null}, "one-shot HSE06 against r²SCAN+rVV10": {"on_each_member's_sign": {"agree": 6, "disagree": 0}, "on_each_pair's_order": {"agree": 5, "disagree": 0, "too_close_to_tell": 10}, "mean_difference": -0.293, "mean_absolute_difference_as_percent_of_the_mean_size": 27.8, "mean_absolute_difference_in_changes_between_members_as_percent_of_their_mean_size": null}, "HSE06 against r²SCAN+rVV10": {"on_each_member's_sign": {"agree": 3, "disagree": 0}, "on_each_pair's_order": {"agree": 2, "disagree": 0, "too_close_to_tell": 1}, "mean_difference": -0.296, "mean_absolute_difference_as_percent_of_the_mean_size": 28.3, "mean_absolute_difference_in_changes_between_members_as_percent_of_their_mean_size": 5.9}}}, {"quantity": "the film's energy over the compound's usual crystal, against free HF and H2O at 0 K, in meV per cation", "methods_and_checks": ["Single points, in VASP unless another code is named, on r²SCAN+rVV10 structures that the learned potential PET-MAD searched, at 0 K with static nuclei. One-shot HSE06 is HSE06's energy and levels on r²SCAN+rVV10's orbitals, without self-consistency. It hasn't been checked against measurements. A search with twice the effort, from another seed, found a lower form, by over 0.02 J/m², in 3 of 34 films with an ending or moved ions that keep their phase. The largest gain was 0.09 J/m², or 8% of their mean surface energy. The records give the forms so found, but a film with no such start may have missed as much."], "members": [{"member": "2 layers", "note": "Its polar shift is only rough, and can be off by up to 40% of the crystal's. It's taken from its middle cations' bonded anions alone, as the film is too thin or too rearranged for their whole cages.", "r²SCAN+rVV10": 763.2, "r²SCAN": 625.1, "PBEsol": 611.2, "LDA": 733.9, "one-shot HSE06": 582.1, "HSE06": 580.6}, {"member": "3 layers", "r²SCAN+rVV10": 537.6, "r²SCAN": 447.9, "PBEsol": 439.6, "LDA": 516.4, "one-shot HSE06": 427.0, "HSE06": 426.2}, {"member": "4 layers", "r²SCAN+rVV10": 412.0, "r²SCAN": 348.0, "PBEsol": 341.9, "LDA": 396.2, "one-shot HSE06": 335.8, "HSE06": 335.2}, {"member": "5 layers", "r²SCAN+rVV10": 337.9, "r²SCAN": 289.5, "PBEsol": 284.6, "LDA": 325.9, "one-shot HSE06": 281.9}, {"member": "8 layers", "note": "A triplet of the film was tried, and didn't converge.", "r²SCAN+rVV10": 226.0, "r²SCAN": 201.7, "PBEsol": 198.7, "LDA": 219.9, "one-shot HSE06": 201.7}, {"member": "10 layers", "r²SCAN+rVV10": 188.8, "r²SCAN": 172.6, "PBEsol": 170.3, "LDA": 184.9, "one-shot HSE06": 175.2}], "agreement": {"margin": 3.0, "all methods": {"on_each_member's_sign": {"agree": 6, "disagree": 0}, "on_each_pair's_order": {"agree": 15, "disagree": 0}}, "r²SCAN against r²SCAN+rVV10": {"on_each_member's_sign": {"agree": 6, "disagree": 0}, "on_each_pair's_order": {"agree": 15, "disagree": 0}, "mean_difference": -63.5, "mean_absolute_difference_as_percent_of_the_mean_size": 15.4, "mean_absolute_difference_in_changes_between_members_as_percent_of_their_mean_size": 21.2}, "PBEsol against r²SCAN+rVV10": {"on_each_member's_sign": {"agree": 6, "disagree": 0}, "on_each_pair's_order": {"agree": 15, "disagree": 0}, "mean_difference": -69.9, "mean_absolute_difference_as_percent_of_the_mean_size": 17.0, "mean_absolute_difference_in_changes_between_members_as_percent_of_their_mean_size": 23.1}, "LDA against r²SCAN+rVV10": {"on_each_member's_sign": {"agree": 6, "disagree": 0}, "on_each_pair's_order": {"agree": 15, "disagree": 0}, "mean_difference": -14.7, "mean_absolute_difference_as_percent_of_the_mean_size": 3.6, "mean_absolute_difference_in_changes_between_members_as_percent_of_their_mean_size": 4.5}, "one-shot HSE06 against r²SCAN+rVV10": {"on_each_member's_sign": {"agree": 6, "disagree": 0}, "on_each_pair's_order": {"agree": 15, "disagree": 0}, "mean_difference": -77.0, "mean_absolute_difference_as_percent_of_the_mean_size": 18.7, "mean_absolute_difference_in_changes_between_members_as_percent_of_their_mean_size": 28.8}, "HSE06 against r²SCAN+rVV10": {"on_each_member's_sign": {"agree": 3, "disagree": 0}, "on_each_pair's_order": {"agree": 3, "disagree": 0}, "mean_difference": -124.0, "mean_absolute_difference_as_percent_of_the_mean_size": 21.6, "mean_absolute_difference_in_changes_between_members_as_percent_of_their_mean_size": 30.1}}}, {"quantity": "the film's gap, in eV", "methods_and_checks": ["Single points, in VASP unless another code is named, on r²SCAN+rVV10 structures that the learned potential PET-MAD searched, at 0 K with static nuclei. One-shot HSE06 is HSE06's energy and levels on r²SCAN+rVV10's orbitals, without self-consistency. The crystals' ionisation energies in HSE06, one-shot or self-consistent, against 9 from photoemission on oxides and GaN: 7% off on average (our mark is 10%), and 3 are too large in size; the changes between them are 71% off (mark 50%), and 24 of 27 go the right way. This missed our marks. A search with twice the effort, from another seed, found a lower form, by over 0.02 J/m², in 3 of 34 films with an ending or moved ions that keep their phase. The largest gain was 0.09 J/m², or 8% of their mean surface energy. The records give the forms so found, but a film with no such start may have missed as much. One-shot gaps are wider than self-consistent ones by 10% in TiO2, 32% in CeO2, and within 5% of them in our other compounds that had both."], "members": [{"member": "2 layers", "note": "Its polar shift is only rough, and can be off by up to 40% of the crystal's. It's taken from its middle cations' bonded anions alone, as the film is too thin or too rearranged for their whole cages.", "r²SCAN+rVV10": 4.25, "one-shot HSE06": 5.46, "HSE06": 5.35}, {"member": "3 layers", "r²SCAN+rVV10": 4.29, "one-shot HSE06": 5.51, "HSE06": 5.42}, {"member": "4 layers", "r²SCAN+rVV10": 4.36, "one-shot HSE06": 5.58, "HSE06": 5.47}, {"member": "5 layers", "r²SCAN+rVV10": 4.3, "one-shot HSE06": 5.54}, {"member": "8 layers", "note": "A triplet of the film was tried, and didn't converge.", "r²SCAN+rVV10": 4.07, "one-shot HSE06": 5.31}, {"member": "10 layers", "r²SCAN+rVV10": 3.9, "one-shot HSE06": 5.14}], "agreement": {"margin": 0.05, "all methods": {"on_each_member's_sign": {"agree": 6, "disagree": 0}, "on_each_pair's_order": {"agree": 10, "disagree": 0, "too_close_to_tell": 5}}, "one-shot HSE06 against r²SCAN+rVV10": {"on_each_member's_sign": {"agree": 6, "disagree": 0}, "on_each_pair's_order": {"agree": 11, "disagree": 0, "too_close_to_tell": 4}, "mean_difference": 1.23, "mean_absolute_difference_as_percent_of_the_mean_size": 29.3, "mean_absolute_difference_in_changes_between_members_as_percent_of_their_mean_size": 7.6}, "HSE06 against r²SCAN+rVV10": {"on_each_member's_sign": {"agree": 3, "disagree": 0}, "on_each_pair's_order": {"agree": 1, "disagree": 0, "too_close_to_tell": 2}, "mean_difference": 1.11, "mean_absolute_difference_as_percent_of_the_mean_size": 25.9, "mean_absolute_difference_in_changes_between_members_as_percent_of_their_mean_size": 27.3}}}, {"quantity": "the crystal's ionisation energy through the film's faces, as their mean, in eV", "methods_and_checks": ["Single points, in VASP unless another code is named, on r²SCAN+rVV10 structures that the learned potential PET-MAD searched, at 0 K with static nuclei. One-shot HSE06 is HSE06's energy and levels on r²SCAN+rVV10's orbitals, without self-consistency. The crystals' ionisation energies in HSE06, one-shot or self-consistent, against 9 from photoemission on oxides and GaN: 7% off on average (our mark is 10%), and 3 are too large in size; the changes between them are 71% off (mark 50%), and 24 of 27 go the right way. This missed our marks. A search with twice the effort, from another seed, found a lower form, by over 0.02 J/m², in 3 of 34 films with an ending or moved ions that keep their phase. The largest gain was 0.09 J/m², or 8% of their mean surface energy. The records give the forms so found, but a film with no such start may have missed as much. One-shot gaps are wider than self-consistent ones by 10% in TiO2, 32% in CeO2, and within 5% of them in our other compounds that had both."], "members": [{"member": "2 layers", "note": "Its polar shift is only rough, and can be off by up to 40% of the crystal's. It's taken from its middle cations' bonded anions alone, as the film is too thin or too rearranged for their whole cages.", "r²SCAN+rVV10": 7.53, "one-shot HSE06": 8.28, "HSE06": 8.27}, {"member": "3 layers", "r²SCAN+rVV10": 7.49, "one-shot HSE06": 8.24, "HSE06": 8.22}, {"member": "4 layers", "r²SCAN+rVV10": 7.44, "one-shot HSE06": 8.19, "HSE06": 8.17}, {"member": "5 layers", "r²SCAN+rVV10": 7.43, "one-shot HSE06": 8.18}, {"member": "8 layers", "note": "A triplet of the film was tried, and didn't converge.", "r²SCAN+rVV10": 7.42, "one-shot HSE06": 8.16}, {"member": "10 layers", "r²SCAN+rVV10": 7.4, "one-shot HSE06": 8.15}], "agreement": {"margin": 0.05, "all methods": {"on_each_member's_sign": {"agree": 6, "disagree": 0}, "on_each_pair's_order": {"agree": 7, "disagree": 0, "too_close_to_tell": 8}}, "one-shot HSE06 against r²SCAN+rVV10": {"on_each_member's_sign": {"agree": 6, "disagree": 0}, "on_each_pair's_order": {"agree": 7, "disagree": 0, "too_close_to_tell": 8}, "mean_difference": 0.748, "mean_absolute_difference_as_percent_of_the_mean_size": 10.0, "mean_absolute_difference_in_changes_between_members_as_percent_of_their_mean_size": 5.7}, "HSE06 against r²SCAN+rVV10": {"on_each_member's_sign": {"agree": 3, "disagree": 0}, "on_each_pair's_order": {"agree": 1, "disagree": 0, "too_close_to_tell": 2}, "mean_difference": 0.733, "mean_absolute_difference_as_percent_of_the_mean_size": 9.8, "mean_absolute_difference_in_changes_between_members_as_percent_of_their_mean_size": 11.1}}}, {"quantity": "the energy of the change from the bare film, against free HF and H2O at 0 K, in eV for each pair of charges", "methods_and_checks": ["Single points, in VASP unless another code is named, on r²SCAN+rVV10 structures that the learned potential PET-MAD searched, at 0 K with static nuclei. One-shot HSE06 is HSE06's energy and levels on r²SCAN+rVV10's orbitals, without self-consistency. It hasn't been checked against measurements. A search with twice the effort, from another seed, found a lower form, by over 0.02 J/m², in 3 of 34 films with an ending or moved ions that keep their phase. The largest gain was 0.09 J/m², or 8% of their mean surface energy. The records give the forms so found, but a film with no such start may have missed as much."], "members": [{"member": "2 layers", "note": "Its polar shift is only rough, and can be off by up to 40% of the crystal's. It's taken from its middle cations' bonded anions alone, as the film is too thin or too rearranged for their whole cages.", "r²SCAN+rVV10": -2.872, "r²SCAN": -2.801, "PBEsol": -2.559, "LDA": -2.829, "one-shot HSE06": -2.606, "HSE06": -2.605}, {"member": "3 layers", "r²SCAN+rVV10": -3.039, "r²SCAN": -2.95, "PBEsol": -2.66, "LDA": -2.915, "one-shot HSE06": -2.679, "HSE06": -2.675}, {"member": "4 layers", "r²SCAN+rVV10": -3.262, "r²SCAN": -3.148, "PBEsol": -2.9, "LDA": -3.208, "one-shot HSE06": -2.875, "HSE06": -2.871}, {"member": "5 layers", "r²SCAN+rVV10": -3.433, "r²SCAN": -3.312, "PBEsol": -3.062, "LDA": -3.359, "one-shot HSE06": -3.023}, {"member": "8 layers", "note": "A triplet of the film was tried, and didn't converge.", "r²SCAN+rVV10": -3.957, "r²SCAN": -3.791, "PBEsol": -3.56, "LDA": -3.89, "one-shot HSE06": -3.444}, {"member": "10 layers", "r²SCAN+rVV10": -4.295, "r²SCAN": -4.103, "PBEsol": -3.883, "LDA": -4.218, "one-shot HSE06": -3.724}], "agreement": {"margin": 0.03, "all methods": {"on_each_member's_sign": {"agree": 6, "disagree": 0}, "on_each_pair's_order": {"agree": 15, "disagree": 0}}, "r²SCAN against r²SCAN+rVV10": {"on_each_member's_sign": {"agree": 6, "disagree": 0}, "on_each_pair's_order": {"agree": 15, "disagree": 0}, "mean_difference": 0.125, "mean_absolute_difference_as_percent_of_the_mean_size": 3.6, "mean_absolute_difference_in_changes_between_members_as_percent_of_their_mean_size": 8.4}, "PBEsol against r²SCAN+rVV10": {"on_each_member's_sign": {"agree": 6, "disagree": 0}, "on_each_pair's_order": {"agree": 15, "disagree": 0}, "mean_difference": 0.372, "mean_absolute_difference_as_percent_of_the_mean_size": 10.7, "mean_absolute_difference_in_changes_between_members_as_percent_of_their_mean_size": 6.1}, "LDA against r²SCAN+rVV10": {"on_each_member's_sign": {"agree": 6, "disagree": 0}, "on_each_pair's_order": {"agree": 15, "disagree": 0}, "mean_difference": 0.0732, "mean_absolute_difference_as_percent_of_the_mean_size": 2.1, "mean_absolute_difference_in_changes_between_members_as_percent_of_their_mean_size": 4.8}, "one-shot HSE06 against r²SCAN+rVV10": {"on_each_member's_sign": {"agree": 6, "disagree": 0}, "on_each_pair's_order": {"agree": 15, "disagree": 0}, "mean_difference": 0.418, "mean_absolute_difference_as_percent_of_the_mean_size": 12.0, "mean_absolute_difference_in_changes_between_members_as_percent_of_their_mean_size": 20.0}, "HSE06 against r²SCAN+rVV10": {"on_each_member's_sign": {"agree": 3, "disagree": 0}, "on_each_pair's_order": {"agree": 3, "disagree": 0}, "mean_difference": 0.341, "mean_absolute_difference_as_percent_of_the_mean_size": 11.1, "mean_absolute_difference_in_changes_between_members_as_percent_of_their_mean_size": 31.8}}}, {"quantity": "the mean surface stress, in N/m", "methods_and_checks": ["Single points, in VASP unless another code is named, on r²SCAN+rVV10 structures that the learned potential PET-MAD searched, at 0 K with static nuclei. One-shot HSE06 is HSE06's energy and levels on r²SCAN+rVV10's orbitals, without self-consistency. It hasn't been checked against measurements. A search with twice the effort, from another seed, found a lower form, by over 0.02 J/m², in 3 of 34 films with an ending or moved ions that keep their phase. The largest gain was 0.09 J/m², or 8% of their mean surface energy. The records give the forms so found, but a film with no such start may have missed as much."], "members": [{"member": "2 layers", "note": "Its polar shift is only rough, and can be off by up to 40% of the crystal's. It's taken from its middle cations' bonded anions alone, as the film is too thin or too rearranged for their whole cages.", "r²SCAN+rVV10": 3.36}, {"member": "3 layers", "r²SCAN+rVV10": 3.79}, {"member": "4 layers", "r²SCAN+rVV10": 3.87}, {"member": "5 layers", "r²SCAN+rVV10": 3.88}, {"member": "8 layers", "note": "A triplet of the film was tried, and didn't converge.", "r²SCAN+rVV10": 3.96}, {"member": "10 layers", "r²SCAN+rVV10": 4.1}]}, {"quantity": "the vacuum's level beside the polarisation's negative face, over that beside its positive one, in eV", "methods_and_checks": ["Single points, in VASP unless another code is named, on r²SCAN+rVV10 structures that the learned potential PET-MAD searched, at 0 K with static nuclei. One-shot HSE06 is HSE06's energy and levels on r²SCAN+rVV10's orbitals, without self-consistency. It hasn't been checked against measurements. A search with twice the effort, from another seed, found a lower form, by over 0.02 J/m², in 3 of 34 films with an ending or moved ions that keep their phase. The largest gain was 0.09 J/m², or 8% of their mean surface energy. The records give the forms so found, but a film with no such start may have missed as much."], "members": [{"member": "2 layers", "note": "Its polar shift is only rough, and can be off by up to 40% of the crystal's. It's taken from its middle cations' bonded anions alone, as the film is too thin or too rearranged for their whole cages.", "r²SCAN+rVV10": -0.53, "r²SCAN": -0.54, "PBEsol": -0.49, "LDA": -0.47}, {"member": "3 layers", "r²SCAN+rVV10": -0.38, "r²SCAN": -0.38, "PBEsol": -0.34, "LDA": -0.33}, {"member": "4 layers", "r²SCAN+rVV10": -0.38, "r²SCAN": -0.38, "PBEsol": -0.34, "LDA": -0.33}, {"member": "5 layers", "r²SCAN+rVV10": -0.49, "r²SCAN": -0.5, "PBEsol": -0.44, "LDA": -0.42}, {"member": "8 layers", "note": "A triplet of the film was tried, and didn't converge.", "r²SCAN+rVV10": -0.71, "r²SCAN": -0.71, "PBEsol": -0.63, "LDA": -0.6}, {"member": "10 layers", "r²SCAN+rVV10": -0.83, "r²SCAN": -0.83, "PBEsol": -0.73, "LDA": -0.7}], "agreement": {"margin": 0.05, "all methods": {"on_each_member's_sign": {"agree": 6, "disagree": 0}, "on_each_pair's_order": {"agree": 13, "disagree": 0, "too_close_to_tell": 2}}, "r²SCAN against r²SCAN+rVV10": {"on_each_member's_sign": {"agree": 6, "disagree": 0}, "on_each_pair's_order": {"agree": 13, "disagree": 0, "too_close_to_tell": 2}, "mean_difference": -0.00333, "mean_absolute_difference_as_percent_of_the_mean_size": 0.6, "mean_absolute_difference_in_changes_between_members_as_percent_of_their_mean_size": 2.4}, "PBEsol against r²SCAN+rVV10": {"on_each_member's_sign": {"agree": 6, "disagree": 0}, "on_each_pair's_order": {"agree": 13, "disagree": 0, "too_close_to_tell": 2}, "mean_difference": 0.0583, "mean_absolute_difference_as_percent_of_the_mean_size": 10.5, "mean_absolute_difference_in_changes_between_members_as_percent_of_their_mean_size": 13.1}, "LDA against r²SCAN+rVV10": {"on_each_member's_sign": {"agree": 6, "disagree": 0}, "on_each_pair's_order": {"agree": 13, "disagree": 0, "too_close_to_tell": 2}, "mean_difference": 0.0783, "mean_absolute_difference_as_percent_of_the_mean_size": 14.2, "mean_absolute_difference_in_changes_between_members_as_percent_of_their_mean_size": 18.0}}}, {"quantity": "the polar shift in the film's middle, as a percentage of the crystal's", "methods_and_checks": ["Single points, in VASP unless another code is named, on r²SCAN+rVV10 structures that the learned potential PET-MAD searched, at 0 K with static nuclei. One-shot HSE06 is HSE06's energy and levels on r²SCAN+rVV10's orbitals, without self-consistency. It hasn't been checked against measurements. A search with twice the effort, from another seed, found a lower form, by over 0.02 J/m², in 3 of 34 films with an ending or moved ions that keep their phase. The largest gain was 0.09 J/m², or 8% of their mean surface energy. The records give the forms so found, but a film with no such start may have missed as much."], "members": [{"member": "2 layers", "note": "Its polar shift is only rough, and can be off by up to 40% of the crystal's. It's taken from its middle cations' bonded anions alone, as the film is too thin or too rearranged for their whole cages."}, {"member": "3 layers", "r²SCAN+rVV10": 101.0}, {"member": "4 layers", "r²SCAN+rVV10": 103.0}, {"member": "5 layers", "r²SCAN+rVV10": 104.0}, {"member": "8 layers", "note": "A triplet of the film was tried, and didn't converge.", "r²SCAN+rVV10": 104.0}, {"member": "10 layers", "r²SCAN+rVV10": 104.0}]}]}